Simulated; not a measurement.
{"formula": "Sr6RhN", "space_group": "C2/m", "property": "one free layer's structure and bands, and the energy to peel it off the crystal", "method": {"name": "r²SCAN+rVV10", "program": "dft", "known_error": "Layers with moments or a Hubbard U are all but untested against measurement, and in our tests of r²SCAN+rVV10 on others its exfoliation energies lay within the wide scatter of measurements for three crystals and 35% under the one measurement for a fourth, and of gapless layers only graphene has been compared, whose work function it put 0.3 eV too low."}, "notes": ["The layer's values leave out spin–orbit coupling.", "The free layer keeps the order of spins that it has within the crystal, and no other was tried.", "r²SCAN can give a metal moments that the real one lacks, so the layer's may be false, and so may the bands that it has with them.", "The layer was relaxed with about 14 Å of vacuum between its images, keeping its symmetry, and wasn't tested for distortions or unstable vibrations. Its cell is converged to about 0.3% by its stress, with any steps made between relaxations in fixed cells.", "The space group and the ground state are the bulk crystal's, as are the sizes of the errors in the later notes, though their warnings about the method hold for the layer too.", "The remaining notes are on the crystal's structure and ground state.", "r²SCAN+rVV10 can give a metal moments that are too large, or that the real one lacks, and can choose the wrong order."], "caution": "Some of these results are doubtful; see the notes after them.", "values": {"exfoliation_energy_meV_per_Å2": 47.1, "exfoliation_energy_meV_per_atom": 279, "layer_band_gap_eV": 0.0, "layer_states_at_fermi_level_per_eV_per_atom": 0.45, "layer_work_function_eV": 2.64, "layer_magnetic_order": "ferromagnetic", "layer_net_moment_μB_per_formula_unit": 0.77, "layer_thickness_between_outermost_nuclei_Å": 3.64, "layer_strain_when_freed_percent": {"least": -2.8, "greatest": 0.8}, "layer_spacing_in_the_crystal_Å": 6.31, "shortest_contact_between_layers_Å": 4.4}, "structure": {"free_layer": {"layer_group_in_its_standard_setting": "cmmm", "cell": {"a": 6.952, "b": 6.952, "gamma": 106.32}, "columns": ["element", "x", "y", "height_Å", "moment_within_its_sphere_μB"], "atoms": [["Sr", 0.2668, 0.2668, -1.822, 0.0], ["Sr", 0.7332, 0.7332, -1.822, 0.0], ["Sr", 0.2662, 0.7338, 0.0, 0.0], ["Sr", 0.7338, 0.2662, 0.0, 0.0], ["Sr", 0.2668, 0.2668, 1.822, 0.0], ["Sr", 0.7332, 0.7332, 1.822, 0.0], ["Rh", 0.0, 0.0, 0.0, 0.14], ["N", 0.5, 0.5, 0.0, 0.0]], "relaxed_in": "r²SCAN+rVV10"}, "bulk_crystal": {"cell": {"a": 7.125, "b": 12.613, "c": 6.983, "beta": 108.01}, "sites": [["Sr", "4i", 0.2582, 0, 0.7209], ["Sr", "8j", 0.2201, 0.3554, 0.7412], ["Rh", "2a", 0, 0, 0], ["N", "2d", 0, 0.5, 0.5]], "relaxed_in": "r²SCAN+rVV10", "starting_structure": "a calculated one from the Alexandria database"}}, "ground_state": {"method": "r²SCAN+rVV10", "program": "dft", "energy_above_hull_meV_per_atom": 71, "magnetic_order": "ferromagnetic", "kind_of_order_is_decided_in_this_method": false}, "notes_on_the_results": {"notes": ["Those differ slightly, which adds to the error of any difference between the runs, and can by itself fail a check.", "The shortest contact between the crystal's layers is Sr–Sr, which may be partly a chemical bond, unlike those in the van der Waals crystals of our tests.", "The remaining notes are on the crystal's structure and ground state.", "The magnetic order is undecided, since no order with opposed spins was tried."]}, "run_times": {"this_property": ["r²SCAN+rVV10 single point, 8 runs (8 atoms, spin-polarised): from 27 s (64 k-points, cell with vacuum) to 3.5 min (704 k-points) on 16 vCPUs (AMD EPYC), summing to 18 min.", "r²SCAN+rVV10 single point (8 atoms, 64 k-points, spin-polarised, cell with vacuum): 3.1 min on 16 vCPUs (AMD EPYC).", "r²SCAN+rVV10 relaxation in a fixed cell, 6 runs (8 atoms, 64 k-points, spin-polarised, cell with vacuum): from 38 s to 63 s (both of those: 4 steps) on 16 vCPUs (AMD EPYC), summing to 5.0 min.", "r²SCAN+rVV10 relaxation in a fixed cell (8 atoms, 64 k-points, spin-polarised, cell with vacuum, 3 steps): 5.2 min on 16 vCPUs (AMD EPYC).", "r²SCAN+rVV10 single point with band energies (8 atoms, 64 k-points, bands at 62 k-points, spin-polarised, cell with vacuum): 45 s on 16 vCPUs (AMD EPYC).", "Together these used 8.6 vCPU-hours."]}}